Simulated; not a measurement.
{"reaction": "[Zn(H₂O)₆]²⁺ + H₂P₂O₇²⁻ ⇌ [Zn(H₂P₂O₇)(H₂O)₄] + 2 H₂O", "what": "Binding of H₂P₂O₇²⁻, to give Zn(II) with 1 × pyrophosphate, at a net charge of 0", "ligand": {"name": "pyrophosphate", "as_a_neutral_molecule": "H₄P₂O₇", "SMILES_without_its_movable_protons,_and_with_its_donors_numbered": "[O-:1]P([O-:2])(=[O:3])OP([O-:4])([O-:5])=[O:6]"}, "about": "An equilibrium in water at 25 °C and infinite dilution, of the sort that decides what wet etches, cleans and polishes dissolve and keep in solution. A complex here has one central atom, and is given in its lowest form found, with whatever number of bound waters that has. Ions and ligands are crossed to fill series, so many of these species would really precipitate, polymerise or react further, or form too slowly to be seen, and none of that is considered.", "series": ["Binding of H₂P₂O₇²⁻, to give M(II) with 1 × pyrophosphate, at a net charge of 0", "Binding of L, with a charge of −2, to give Zn(II) with 1 × L, at a net charge of 0", "Binding of H₂P₂O₇²⁻, to give Zn(II) with n × pyrophosphate, at a net charge of +2 − 2n"], "method": {"solvent": "There are two models of the water, both inside a continuum. The fuller one gives each solute 12 explicit outer waters, beyond any that are bound to its centre. The other has no outer waters. The continuum has no hydrogen bonds, and hydrates small or highly charged ions too weakly, so without outer waters a reaction that neutralises charge is often too favourable by many powers of ten.", "structures": "The learned potential OrbMol-v2, with a cheap continuum and corrections from DFT, searched the number of bound waters, the donors, the protons' places, the shape and the conformation. The lowest forms were then relaxed in B3LYP-D4 by PySCF, in C-PCM water with SMD's radii, with def2-SVP on H to F, def2-TZVP on heavier atoms (less the main groups' f functions), and diffuse functions on N, chalcogens and halogens. They were ranked by their free energy in ωB97M-V, the main method, less 8 kJ/mol for each bound water, which is our estimate of its gain from outer waters. The lowest was given outer waters, as were any close second and any likely form with one or two more bound waters, which may last only among outer ones. The lowest of those was then taken, by that method and the potential's vibrations, or by DFT's own where those were in doubt. It's used in every method. The model with no outer waters uses the form from which that cluster was begun, which needn't be its own lowest. Except under its clusters, a species is described below as it is with no outer waters.", "outer_waters": "The learned potential searched about 250 arrangements of the outer waters on that form, and B3LYP-D4 relaxed the whole of the likeliest cluster in which the solute keeps its protons and ligands. Its vibrations are from one-sided differences of DFT's forces, less the potential's estimate of their anharmonic error. A solute X has the chemical potential of X(H₂O)₁₂, less that of (H₂O)₁₂ at a twelfth of the liquid's concentration. One minimum so stands for the liquid's many arrangements. Bound waters may come off as it relaxes, which leaves more than 12 outer ones, and those further ones are subtracted at water's own chemical potential. The solute's conformation isn't searched again among the waters, so it may keep an inner hydrogen bond that they would really open. A free ligand, or an ion with only water's ligands, usually has the mean of two or three independent searches. Any CCSD(T) value with outer waters is ωB97M-V's, plus what CCSD(T) changes in the reaction without them, in which each proton is for this counted as H₃O⁺ less H₂O. There is none if a species has another form among the waters.", "free_energies": "All methods share the terms for nuclear motion: a rigid rotor with B3LYP-D4's unscaled harmonic vibrations, from differences of its forces, with Grimme's free-rotor entropy for modes under about 100 cm⁻¹. Small imaginary wavenumbers, which waters' nearly free turns often give, count as real. The terms include the spin's multiplicity and the symmetry number, which for a complex and its clusters is that of its donors on the nearest ideal polyhedron, halved if it's chiral and its ligand isn't. A linear complex has the whole molecule's, if that is larger. Other forms, conformers and orbital degeneracy aren't counted. Solutes are at 1 mol/L, and water is the pure liquid.", "open_forms": "Where one of the free ligand's lowest forms was closed by a hydrogen bond from an acidic OH, its open conformers were searched too, and the lowest was also given outer waters, unless it lay far higher.", "energies": "Final energies are single points by PySCF, in the def2-TZVPD basis with density fitting, in SMD's continuum of water at 25 °C, with SMD18's radii for Br and I and at least 2 Å for each metal. Elements past Kr have def2's scalar-relativistic core potentials, and there is no other relativity, no spin–orbit coupling and no counterpoise correction. The second continuum is C-PCM, with 1.2 times the van der Waals radii (1.32 Å for H, and at least 2.4 Å for metals) and no surface tensions. The values in a vacuum are on the same structures. There most ions with two or more negative charges don't bind their last electrons, which only the basis holds in.", "water": "With outer waters, a water molecule's chemical potential is the step from (H₂O)₁₂ to (H₂O)₁₃, by the means of about 16 searches of each. Without them, it's that of one molecule in the continuum, at 55.34 mol/L.", "properties": "Charges, spins and Wiberg's bond orders are of ωB97M-V's orbitals in SMD, in intrinsic atomic orbitals that are built on the free atoms' Hartree–Fock orbitals. The frontier levels are that calculation's too, where the lowest empty one is often a diffuse state, and the dipole is about the centre of mass.", "tests": "Of 464 species that were searched again with twice the starts, 13 came out over 14 kJ/mol lower with outer waters, which is 2.5 powers of ten in a constant, and 13 as much higher. The largest fall was 25 kJ/mol. Of 925 searches of outer waters on ions that had several, 1 ended over 25 kJ/mol above their middle one, or the lower of two. Such a stray is left out, but wouldn't be noticed in a complex with a ligand, which nearly always has only one. In 189 reactions with no outer waters, ωB97M-V/def2-QZVPPD was 2.9 kJ/mol from the main method on average (4.2% of their free energies' mean size). In 189 reactions with no outer waters, ωB97M-V by Psi4 was 0.9 kJ/mol from the main method on average (1.3% of their free energies' mean size).", "runs": "The runs below include those on rival forms, whose warnings needn't apply to the forms that are used."}, "results": [{"model": "with 12 outer waters", "equation": "[Zn(H₂O)₆]²⁺ + H₂P₂O₇²⁻ ⇌ [Zn(H₂P₂O₇)(H₂O)₄] + 2 H₂O", "known_error": "Against 553 binding constants that were measured, or follow from measured constants, ωB97M-V's values with 12 outer waters were 2.5 powers of ten off on average (50% of their mean size), with a mean error of +1.8. The other methods' average misses were: PBE0-D3(BJ) 3.3, r²SCAN-D4 2.9, CCSD(T) 2.5 (on 131). Between like-charged cases that differ only in the ion or the ligand, the 2741 changes were off by 67% of their measured mean size, and 92% of the 1754 of a power of ten or more had the right sign. Within one oxidation state, the 2708 changes were off by 67% of their measured mean size, and 92% of the 1736 of a power of ten or more had the right sign. The check of ωB97M-V, whose marks were 2 powers of ten, 50% and 85%, was missed. For the 172 with a ligand that we class, like this one, as binding by two donors, the mean error was +2.3, with a standard deviation of 1.8. For the 77 with this case's charges, the mean error was +2.1, with a standard deviation of 2.1. For the 45 with this ion, the mean error was +2.7, with a standard deviation of 2.1. For the 2 with this ligand, the mean error was +4.5.", "scatter": "Independent searches of one solute's outer waters scatter by about 6 kJ/mol, which here is a standard deviation of about 1.3 in the value.", "log₁₀ K of binding": {"ωB97M-V": 5.2, "PBE0-D3(BJ)": 6.0, "r²SCAN-D4": 5.5}, "agreement": "The 3 methods agree in sign, and span 0.8, or 15% of ωB97M-V's value. They share the structures and the model of the water, whose errors aren't in that spread."}, {"model": "with no outer waters", "equation": "[Zn(H₂O)₆]²⁺ + H₂P₂O₇²⁻ ⇌ [Zn(H₂P₂O₇)(H₂O)₄] + 2 H₂O", "known_error": "Against 553 binding constants that were measured, or follow from measured constants, ωB97M-V's values with no outer waters were 9.3 powers of ten off on average (185% of their mean size), with a mean error of +9.3. The other methods' average misses were: PBE0-D3(BJ) 10.0, r²SCAN-D4 10.1, LC-ωPBE-D3(BJ) 10.4, CCSD(T) 9.1 (on 188). Between like-charged cases that differ only in the ion or the ligand, the 2741 changes were off by 121% of their measured mean size, and 93% of the 1754 of a power of ten or more had the right sign. Within one oxidation state, the 2708 changes were off by 120% of their measured mean size, and 93% of the 1736 of a power of ten or more had the right sign. The check of ωB97M-V, whose marks were 2 powers of ten, 50% and 85%, was missed. For the 172 with a ligand that we class, like this one, as binding by two donors, the mean error was +9.8, with a standard deviation of 4.6. For the 77 with this case's charges, the mean error was +10.2, with a standard deviation of 3.4. For the 45 with this ion, the mean error was +8.0, with a standard deviation of 5.3. For the 2 with this ligand, the mean error was +19.2.", "log₁₀ K of binding": {"ωB97M-V": 12.1, "PBE0-D3(BJ)": 12.4, "r²SCAN-D4": 12.2, "LC-ωPBE-D3(BJ)": 12.7}, "agreement": "The 4 methods agree in sign, and span 0.6, or 5% of ωB97M-V's value. They share the structures and the model of the water, whose errors aren't in that spread.", "in_another_continuum": {"ωB97M-V in C-PCM": 17.9}}], "free_energy's_parts_kJ_per_mol": {"ωB97M-V energy in a vacuum": -1521.9, "ωB97M-V SMD solvation": 1450.3, "B3LYP-D4 nuclear motion, with spin and symmetry": 2.7, "total with no outer waters": -68.9, "ωB97M-V change to the model with outer waters": 39.3, "total with 12 outer waters": -29.6}, "species": [{"species": "[Zn(H₂O)₆]²⁺", "spin": "singlet", "coordination_number": 6, "shape": "octahedral", "bonds_to_the_centre": [{"donor": "H₂O", "B3LYP-D4_lengths_Å": [2.12, 2.12, 2.121, 2.125, 2.128, 2.128], "ωB97M-V_bond_orders": [0.11, 0.11, 0.11, 0.11, 0.11, 0.11]}], "ωB97M-V_charges_e": {"Zn": 1.58, "H₂O, on average": 0.07}, "most_positive_proton": {"on": "O", "ωB97M-V_charge_e": 0.436, "B3LYP-D4_bond_length_Å": 0.971}, "ωB97M-V_levels_eV": {"highest filled": -12.048, "lowest empty": 0.319}, "ωB97M-V_dipole_D": 6.14, "ωB97M-V_SMD_solvation_energy_kJ_per_mol": -912.2, "B3LYP-D4_zero_point_energy_kJ_per_mol": 382.4, "B3LYP-D4_symmetric_stretch_of_the_bonds_to_the_centre_cm⁻¹": 347, "symmetry_number": 24, "searched": {"relaxations by the learned potential": 264, "constitutions ranked by DFT": 9, "forms that DFT began to relax": 6}, "other_forms": [{"form": "[Zn(H₂O)₅]²⁺", "spin": "singlet", "shape": "trigonal bipyramidal", "donors": {"H₂O": 5}, "free_energy_above_it_with_no_outer_waters_kJ_per_mol": {"ωB97M-V": 15.4, "PBE0-D3(BJ)": 12.4, "r²SCAN-D4": 18.5, "LC-ωPBE-D3(BJ)": 10.0}}], "its_clusters_with_outer_waters": [{"hydrogen_bonds_given_to_the_outer_waters": 12, "hydrogen_bonds_taken_from_them": 5, "ωB97M-V_charge_on_them_e": 0.56, "B3LYP-D4_bonds_to_the_centre_Å": {"H₂O": [2.102, 2.126, 2.15, 2.161, 2.169, 2.171]}, "ωB97M-V_chemical_potential_less_that_with_no_outer_waters_kJ_per_mol": -14.2}, {"hydrogen_bonds_given_to_the_outer_waters": 12, "hydrogen_bonds_taken_from_them": 5, "ωB97M-V_charge_on_them_e": 0.54, "B3LYP-D4_bonds_to_the_centre_Å": {"H₂O": [2.125, 2.137, 2.139, 2.141, 2.162, 2.184]}, "ωB97M-V_chemical_potential_less_that_with_no_outer_waters_kJ_per_mol": -15.3}, {"hydrogen_bonds_given_to_the_outer_waters": 11, "hydrogen_bonds_taken_from_them": 4, "ωB97M-V_charge_on_them_e": 0.56, "B3LYP-D4_bonds_to_the_centre_Å": {"H₂O": [2.119, 2.123, 2.126, 2.138, 2.162, 2.198]}, "ωB97M-V_chemical_potential_less_that_with_no_outer_waters_kJ_per_mol": -17.9}]}, {"species": "H₂P₂O₇²⁻", "spin": "singlet", "the_ligands'_movable_protons_are_on": {"phosphoryl O": 2}, "most_positive_proton": {"on": "O", "ωB97M-V_charge_e": 0.428, "B3LYP-D4_bond_length_Å": 0.972}, "ωB97M-V_most_negative_donor's_charge_e": -1.14, "ωB97M-V_levels_eV": {"highest filled": -9.952, "lowest empty": 0.912}, "ωB97M-V_dipole_D": 10.64, "ωB97M-V_SMD_solvation_energy_kJ_per_mol": -898.4, "B3LYP-D4_zero_point_energy_kJ_per_mol": 131.8, "symmetry_number": 2, "searched": {"relaxations by the learned potential": 440, "constitutions ranked by DFT": 2, "forms that DFT began to relax": 4}, "other_forms": [{"form": "H₂P₂O₇²⁻", "spin": "singlet", "the_ligands'_movable_protons_are_on": {"phosphoryl O": 2}, "conformation": "closed by a hydrogen bond from an acidic OH to another of its oxygens", "free_energy_above_it_with_no_outer_waters_kJ_per_mol": {"ωB97M-V": -12.5, "PBE0-D3(BJ)": -14.8, "r²SCAN-D4": -15.2, "LC-ωPBE-D3(BJ)": -12.5}}], "forms_compared_with_outer_waters": {"about": "Each is from its own search, and as DFT left it. Their free energies are by ωB97M-V and the learned potential's vibrations, and are unsure by about 10 kJ/mol. ", "forms": [{"form": "H₂P₂O₇²⁻", "spin": "singlet", "the_ligands'_movable_protons_are_on": {"phosphoryl O": 2}, "free_energy_kJ_per_mol": 0}, {"form": "H₂P₂O₇²⁻", "spin": "singlet", "the_ligands'_movable_protons_are_on": {"phosphoryl O": 2}, "conformation": "closed by a hydrogen bond from an acidic OH to another of its oxygens", "free_energy_kJ_per_mol": 14}]}, "its_clusters_with_outer_waters": [{"hydrogen_bonds_given_to_the_outer_waters": 2, "hydrogen_bonds_taken_from_them": 11, "ωB97M-V_charge_on_them_e": -0.43, "ωB97M-V_chemical_potential_less_that_with_no_outer_waters_kJ_per_mol": -61.5}, {"hydrogen_bonds_given_to_the_outer_waters": 2, "hydrogen_bonds_taken_from_them": 11, "ωB97M-V_charge_on_them_e": -0.42, "ωB97M-V_chemical_potential_less_that_with_no_outer_waters_kJ_per_mol": -47.9}, {"hydrogen_bonds_given_to_the_outer_waters": 2, "hydrogen_bonds_taken_from_them": 12, "ωB97M-V_charge_on_them_e": -0.45, "ωB97M-V_chemical_potential_less_that_with_no_outer_waters_kJ_per_mol": -57.3}]}, {"species": "[Zn(H₂P₂O₇)(H₂O)₄]", "spin": "singlet", "coordination_number": 6, "shape": "octahedral", "opposite_each_other": ["H₂O and H₂O", "H₂O and phosphoryl O of H₂P₂O₇", "H₂O and phosphoryl O of H₂P₂O₇"], "bonds_to_the_centre": [{"donor": "phosphoryl O of H₂P₂O₇", "B3LYP-D4_lengths_Å": [2.063, 2.098], "ωB97M-V_bond_orders": [0.13, 0.12]}, {"donor": "H₂O", "B3LYP-D4_lengths_Å": [2.139, 2.145, 2.146, 2.174], "ωB97M-V_bond_orders": [0.1, 0.1, 0.11, 0.1]}], "ωB97M-V_charges_e": {"Zn": 1.57, "H₂P₂O₇": -1.77, "H₂O, on average": 0.05}, "the_ligands'_movable_protons_are_on": {"phosphoryl O": 2}, "most_positive_proton": {"on": "O", "ωB97M-V_charge_e": 0.443, "B3LYP-D4_bond_length_Å": 0.974}, "ωB97M-V_levels_eV": {"highest filled": -10.694, "lowest empty": 0.385}, "ωB97M-V_dipole_D": 25.63, "ωB97M-V_SMD_solvation_energy_kJ_per_mol": -298.7, "B3LYP-D4_zero_point_energy_kJ_per_mol": 396.3, "symmetry_number": 2, "searched": {"relaxations by the learned potential": 264, "constitutions ranked by DFT": 32, "forms that DFT began to relax": 9}, "other_forms": [{"form": "[Zn(H₂P₂O₇)(H₂O)₅]", "spin": "singlet", "shape": "octahedral", "donors": {"phosphoryl O of H₂P₂O₇": 1, "H₂O": 5}, "the_ligands'_movable_protons_are_on": {"phosphoryl O": 2}, "free_energy_above_it_with_no_outer_waters_kJ_per_mol": {"ωB97M-V": 11.6, "PBE0-D3(BJ)": 6.8, "r²SCAN-D4": 5.9, "LC-ωPBE-D3(BJ)": 12.7}}], "B3LYP-D4_harmonic_wavenumbers_cm⁻¹": "38 60 73 80 87 92 96 117 118 122 124 131 135 153 160 187 198 237 264 279 290 297 303 315 323 346 384 403 408 424 425 439 459 482 498 525 534 540 549 563 573 706 812 826 881 901 983 1055 1080 1094 1190 1245 1572 1577 1578 1602 3429 3614 3735 3750 3750 3753 3801 3826 3827 3828", "B3LYP-D4_atoms_Å": "Zn 0.000 0.000 0.000; O 2.084 -0.231 -0.070; P 2.818 0.591 -1.099; O 2.428 0.405 -2.530; O 4.387 0.421 -0.958; O 2.594 2.155 -0.711; P 1.177 2.929 -0.959; O 0.086 2.005 -0.475; O 1.269 4.291 -0.390; O 1.122 3.037 -2.557; O -2.143 0.061 0.038; O -0.109 -2.065 0.577; O -0.155 -0.498 -2.111; O 0.031 0.496 2.081; H -0.268 -1.449 -2.264; H -2.558 -0.338 -0.744; H -0.413 -0.138 2.667; H 0.671 -2.570 0.292; H -0.379 1.355 2.272; H -2.553 -0.381 0.800; H -0.872 -2.544 0.216; H 1.324 2.180 -2.987; H 0.728 -0.271 -2.489; H 4.723 0.401 -0.044", "forms_compared_with_outer_waters": {"about": "Each is from its own search, and as DFT left it. Their free energies are by ωB97M-V and the learned potential's vibrations, and are unsure by about 10 kJ/mol. ", "forms": [{"form": "[Zn(H₂P₂O₇)(H₂O)₄]", "spin": "singlet", "shape": "octahedral", "donors": {"phosphoryl O of H₂P₂O₇": 2, "H₂O": 4}, "the_ligands'_movable_protons_are_on": {"phosphoryl O": 2}, "free_energy_kJ_per_mol": 0}, {"form": "[Zn(H₂P₂O₇)(H₂O)₅]", "spin": "singlet", "shape": "octahedral", "donors": {"phosphoryl O of H₂P₂O₇": 1, "H₂O": 5}, "the_ligands'_movable_protons_are_on": {"phosphoryl O": 2}, "free_energy_kJ_per_mol": 8}]}, "its_clusters_with_outer_waters": [{"hydrogen_bonds_given_to_the_outer_waters": 7, "hydrogen_bonds_taken_from_them": 7, "ωB97M-V_charge_on_them_e": 0.18, "B3LYP-D4_bonds_to_the_centre_Å": {"phosphoryl O of H₂P₂O₇": [2.086, 2.094], "H₂O": [2.109, 2.14, 2.153, 2.214]}, "ωB97M-V_chemical_potential_less_that_with_no_outer_waters_kJ_per_mol": -50.1}], "the_first_cluster's_B3LYP-D4_atoms_Å": "Zn 0.000 0.000 0.000; O 2.021 0.470 0.284; P 2.924 0.892 -0.859; O 3.189 -0.143 -1.904; O 4.272 1.488 -0.322; O 2.176 2.142 -1.577; P 0.881 2.943 -1.009; O -0.215 1.922 -0.782; O 1.307 3.762 0.172; O 0.504 3.869 -2.214; O -2.046 -0.423 -0.460; O 0.210 -1.939 0.912; O 0.473 -0.863 -1.983; O -0.552 0.622 1.938; H 0.440 -1.845 -1.908; H -2.157 -0.857 -1.320; H -1.444 0.348 2.199; H 1.031 -1.965 1.467; H -0.503 1.607 2.086; H -2.384 -1.063 0.217; H 0.349 -2.628 0.218; H -0.279 3.525 -2.791; H 1.422 -0.680 -2.174; H 4.134 2.197 0.402; O 3.668 3.210 1.523; H 3.433 2.539 2.197; H 2.805 3.480 1.125; O -1.534 3.020 -3.520; H -1.368 2.057 -3.695; H -2.170 3.022 -2.774; O 3.361 -2.630 -0.494; H 3.181 -2.362 0.432; H 3.371 -1.789 -1.000; O 2.806 0.792 2.855; H 2.416 0.764 1.950; H 2.117 1.177 3.444; O -0.281 3.257 2.337; H 0.320 3.493 1.589; H -1.158 3.647 2.099; O 0.892 -3.462 -1.235; H 0.783 -4.390 -1.489; H 1.854 -3.320 -1.031; O -1.028 0.374 -3.966; H -0.520 -0.081 -3.254; H -1.838 -0.147 -4.069; O -2.692 4.241 1.456; H -3.455 4.000 2.003; H -2.809 3.739 0.613; O -2.760 2.817 -0.926; H -1.856 2.427 -0.817; H -3.365 2.063 -0.868; O -2.449 -2.054 1.664; H -2.845 -2.934 1.569; H -1.478 -2.192 1.585; O 1.029 2.158 4.510; H 0.494 2.619 3.824; H 0.395 1.603 4.988; O 2.596 -1.949 2.227; H 2.737 -1.053 2.614; H 2.760 -2.578 2.946"}], "run_times": ["a search by a learned potential (OrbMol-v2, with a cheap continuum), with single points by B3LYP-D4 in C-PCM water in PySCF, 2 runs (3 to 22 atoms): 18 to 226 s each on 8 vCPUs (AMD EPYC).", "relaxation of the likeliest forms by B3LYP-D4 in C-PCM water, in PySCF, 3 runs (11 to 19 atoms): 53 to 412 s each on 8 vCPUs (AMD EPYC).", "a search by a learned potential (OrbMol-v2, with a cheap continuum), with single points and forces by B3LYP-D4 in C-PCM water in PySCF (19 atoms): 164 s on 8 vCPUs (AMD EPYC).", "relaxation of the likeliest forms by B3LYP-D4 in C-PCM water, in PySCF (3 atoms): 17 s on 4 vCPUs (AMD EPYC).", "vibrations by B3LYP-D4 in C-PCM water, in PySCF (3 atoms): 5 s on 4 vCPUs (AMD EPYC).", "def2-TZVPD single points in PySCF, in four functionals in SMD water, and in ωB97M-V also in C-PCM and a vacuum, 7 runs (3 to 19 atoms): 11 to 327 s each on 4 vCPUs (AMD EPYC).", "vibrations by B3LYP-D4 in C-PCM water, in PySCF, 6 runs (11 to 27 atoms): 110 to 1,878 s each on 16 vCPUs (AMD EPYC).", "a search of outer waters by a learned potential (OrbMol-v2, with a cheap continuum), 11 runs (47 to 63 atoms): 605 to 1,319 s each on 32 vCPUs (AMD EPYC, Intel Xeon).", "relaxation with outer waters by B3LYP-D4 in C-PCM water, in PySCF, 9 runs (47 to 55 atoms): 502 to 1,093 s each on 16 vCPUs (AMD EPYC).", "vibrations with outer waters by B3LYP-D4 in C-PCM water, in PySCF, 16 runs (47 to 60 atoms): 1,202 to 3,517 s each on 32 vCPUs (AMD EPYC, Intel Xeon).", "def2-TZVPD single points in PySCF, in three functionals in SMD water, 9 runs (47 to 55 atoms): 880 to 1,275 s each on 16 vCPUs (AMD EPYC, Intel Xeon).", "a search by a learned potential (OrbMol-v2, with a cheap continuum), with single points by B3LYP-D4 in C-PCM water in PySCF (11 atoms): 107 s on 16 vCPUs (AMD EPYC).", "a search by a learned potential (OrbMol-v2, with a cheap continuum), with single points and forces by B3LYP-D4 in C-PCM water in PySCF, 2 runs (11 to 27 atoms): 88 to 881 s each on 16 vCPUs (AMD EPYC, Intel Xeon).", "relaxation of the likeliest forms by B3LYP-D4 in C-PCM water, in PySCF (27 atoms): 1,446 s on 16 vCPUs (Intel Xeon).", "def2-TZVPD single points in PySCF, in four functionals in SMD water, and in ωB97M-V also in C-PCM and a vacuum, 4 runs (24 to 27 atoms): 677 to 1,044 s each on 8 vCPUs (AMD EPYC).", "relaxation with outer waters by B3LYP-D4 in C-PCM water, in PySCF, 2 runs (60 to 63 atoms): 1,024 to 1,255 s each on 32 vCPUs (AMD EPYC).", "def2-TZVPD single points in PySCF, in three functionals in SMD water, 2 runs (60 to 63 atoms): 1,154 to 1,499 s each on 32 vCPUs (AMD EPYC)."]}